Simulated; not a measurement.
{"formula": "Ca2Ni3RhGe4", "space_group": "P-4m2", "property": "electric field gradients and quadrupole couplings", "method": {"name": "r²SCAN", "program": "our DFT code", "known_error": "In our tests on 74 crystals, 83 quadrupole couplings of various elements lay typically 10% from the measured ones, and within 25% four times in five, though small ones can be far off."}, "notes": ["The gradients are for atoms at rest. Vzz is the tensor's principal value of largest size. A coupling is the size of eQVzz/h, for the isotope's tabulated quadrupole moment Q (Stone, IAEA, INDC(NDS)-0833, 2021). A site's number counts its element's sites in the structure's order."], "caution": "Some of these results are doubtful; see the notes after them.", "values": {"sites": {"Ca": {"Vzz_1e21_V_per_m2": 0.68, "asymmetry": 0.23, "Vzz_axis": "along c", "isotope": "43Ca", "quadrupole_coupling_size_MHz": 0.671, "highest_NQR_line_MHz": 0.143}, "Ni1": {"Vzz_1e21_V_per_m2": -1.13, "asymmetry": 0.0, "isotope": "61Ni", "quadrupole_coupling_size_MHz": 4.44, "highest_NQR_line_MHz": 2.22}, "Ni2": {"Vzz_1e21_V_per_m2": -2.6, "asymmetry": 0.04, "isotope": "61Ni", "quadrupole_coupling_size_MHz": 10.2, "highest_NQR_line_MHz": 5.1}, "Rh": {"Vzz_1e21_V_per_m2": -0.91, "asymmetry": 0.0}, "Ge1": {"Vzz_1e21_V_per_m2": -10.1, "asymmetry": 0.0, "isotope": "73Ge", "quadrupole_coupling_size_MHz": 47.8, "highest_NQR_line_MHz": 7.97}, "Ge2": {"Vzz_1e21_V_per_m2": -9.86, "asymmetry": 0.0, "isotope": "73Ge", "quadrupole_coupling_size_MHz": 46.7, "highest_NQR_line_MHz": 7.79}, "Ge3": {"Vzz_1e21_V_per_m2": -4.3, "asymmetry": 0.75, "isotope": "73Ge", "quadrupole_coupling_size_MHz": 20.4, "highest_NQR_line_MHz": 3.24}}}, "structure": {"cell": {"a": 4.039, "c": 10.031}, "sites": [["Ca", "2g", 0, 0.5, 0.2568], ["Ni", "1a", 0, 0, 0], ["Ni", "2g", 0, 0.5, 0.627], ["Rh", "1b", 0.5, 0.5, 0], ["Ge", "1c", 0.5, 0.5, 0.5], ["Ge", "1d", 0, 0, 0.5], ["Ge", "2g", 0, 0.5, 0.8637]], "relaxed_in": "r²SCAN", "starting_structure": "a calculated one from the Alexandria database"}, "ground_state": {"method": "r²SCAN", "program": "our DFT code", "energy_above_hull_meV_per_atom": 28, "magnetic_order": "none"}, "notes_on_the_results": {"notes": ["The gradient at Ni1 and Ni2 is less sure than the known error says. In our repeats of gradients over 0.3 × 10²¹ V/m² that passed our other checks, our DFT code's and VASP's sizes differed by over a quarter at 17 of 48 sites of Ni and 12 of 44 of Ir, against 4% of all others.", "At Ni1, Ni2, Rh, Ge1, Ge2 and Ge3, a coarser mesh of k-points may change the gradient by up to a quarter, or by 0.04 × 10²¹ V/m² where it is small."]}, "run_times": {"this_property": ["Our DFT code, r²SCAN single point with electric field gradients (10 atoms, 2,400 k-points): 31 s on 16 vCPUs (AMD EPYC).", "Our DFT code, r²SCAN single point with electric field gradients (10 atoms, 1,152 k-points): 1.7 min on 4 vCPUs (Intel Xeon).", "Together these used 15 vCPU-minutes."]}}